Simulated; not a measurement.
{"formula": "BiI3", "space_group": "R-3", "property": "point defect", "of": {"defect": "Ni on Bi's site"}, "method": {"name": "HSE06 supercell at one k-point, with the atoms held where r²SCAN+rVV10 left them after a search in PBEsol, and corrected for its size", "program": "VASP 6.6.1, with our DFT code for the band gap and the permittivities, and pydefect 0.10.1 for the correction", "known_error": "Twelve levels of V to Ni in five semiconductors, none an oxide or halide, lay 0.2 eV too near the valence band on average and up to 0.75."}, "notes": ["Charges from +1 to −3 were calculated, in a supercell of 48 atoms whose images lie 13.5 Å apart. There, at one mean-value k-point, away from Γ, VASP relaxed 29 defect structures with PBEsol, and then, with r²SCAN+rVV10, the best at each charge that the defect held. A relaxation stops, often at its first step in the second functional, once it is predicted to gain under 4 meV more in the first or 8 meV in the second, and that gain is counted. One that runs out of steps may have up to 50 meV left. The size correction (after Kumagai and Oba) uses a static permittivity of 6.1 to 16.1 by axis.", "Where Ni has a partly filled d or f shell, its levels are less sure, since its structures and spins come from semilocal functionals, and a hybrid too can misplace such a shell.", "Only the nearest neighbours are listed, so longer bonds may be left out.", "The remaining notes are on the crystal's structure and ground state.", "Without spin–orbit coupling, the gap in r²SCAN+rVV10 of a compound of Pb, Bi or Po can be far wider than the real one, as it is in PbTe and Bi₂Te₃.", "With spin–orbit coupling a gap in r²SCAN+rVV10 is usually too narrow, so it needn't be nearer the real one than the gap without."], "values": {"host_band_gap_eV": 3.08, "stable_charges": [1, 0, -1, -2], "transition_levels": [{"charges": "+1/0", "above_valence_band_eV": 0.05, "below_conduction_band_eV": 3.04}, {"charges": "0/-1", "above_valence_band_eV": 0.35, "below_conduction_band_eV": 2.73}, {"charges": "-1/-2", "above_valence_band_eV": 2.77, "below_conduction_band_eV": 0.31}]}, "structure": {"cell": {"a": 7.55, "c": 20.871}, "sites": [["Bi", "6c", 0, 0, 0.1666], ["I", "18f", 0.0033, 0.3353, 0.9198]], "relaxed_in": "r²SCAN+rVV10", "starting_structure": "a measured one from the Crystallography Open Database"}, "ground_state": {"method": "r²SCAN+rVV10", "program": "our DFT code", "energy_above_hull_meV_per_atom": 0, "magnetic_order": "none"}, "notes_on_the_results": {"notes": ["VASP then ran HSE06 on five of the defect's structures and on the perfect cell, with the atoms held. Those are the states that were stable in r²SCAN or might become so, with any other spin that lay lowest in PBEsol but that neither of the two could hold, and the hybrid hasn't tested any other charge. The valence-band top is the perfect cell's highest level, moved by r²SCAN's step from its k-point to the true top, and the gap of 3.1 eV is HSE06's by our DFT code. These values leave out spin–orbit coupling, which narrows the ground state's gap by 1.22 eV.", "As the Fermi level rises through the gap, the defect's charge goes from +1 to 0, then −1, then −2. (+1/0) lies 0.05 eV above the valence-band top and 3.04 eV below the conduction-band bottom. (0/−1) lies 0.35 eV above the valence-band top and 2.73 eV below the conduction-band bottom. (−1/−2) lies 2.77 eV above the valence-band top and 0.31 eV below the conduction-band bottom.", "Counting from the valence-band top, the study from r²SCAN+rVV10's energies, in the same gap, has (+1/0) at 0.38 eV; (0/−1) at 0.65 eV; (−1/−2) at 2.61 eV; (−2/−3) at 2.85 eV.", "At a charge of −1, with two unpaired electrons and 83% of the atoms' spin on one Ni, it has 6 I at 2.78 Å, where Bi had 6 I at 3.09 Å. At a charge of −2, with one unpaired electron and 93% of the atoms' spin on one Ni, it has 4 I at 2.58 to 2.68 Å and 1 Bi at 2.80 Å, where Bi had 6 I at 3.09 Å (of which 2 I are now 4.08 to 4.12 Å away), and lies 1.1 Å off the site. At a charge of 0, with one unpaired electron and 72% of the atoms' spin on one Ni, it has 6 I at 2.61 to 2.92 Å, where Bi had 6 I at 3.09 Å. At a charge of +1, it has 6 I at 2.63 Å, where Bi had 6 I at 3.09 Å.", "The level (+1/0) lies so near the valence-band top that the charge +1 may not be stable. In the study in r²SCAN, the last hole at a charge of +1 is bound hardly more deeply, if at all, than one that traps itself in the perfect crystal, which gains 0.25 eV with its self-interaction avoided. So it may belong or pass to the host, and that charge may not be stable. In such a compound of Bi, HSE06's gap may be too wide as well as too narrow, and the levels' depths err with it."]}, "run_times": {"this_property": ["Our DFT code, r²SCAN single point, 2 runs (8 atoms): 5 s (3×3×3 k-mesh) and 10 s (5×5×5 k-mesh) on 4 vCPUs (AMD EPYC).", "Our DFT code, r²SCAN single point with band energies, 3 runs (8 atoms, 3×3×3 k-mesh): from 9 s (bands at 25 k-points) to 12 s (bands at 52 k-points) on 4 vCPUs (AMD EPYC), summing to 32 s.", "Our DFT code, HSE06 single point with band energies (8 atoms, 3×3×3 k-mesh, bands at 4 k-points): 55 s on 16 vCPUs (AMD EPYC).", "Our DFT code, r²SCAN single point with band energies (8 atoms, 4×4×4 k-mesh, bands at 4 k-points): 13 s on 4 vCPUs (AMD EPYC).", "Our DFT code, r²SCAN DFPT Γ-point phonons, permittivity and Born charges with their ground state (8 atoms, 4×4×4 k-mesh, further k-points of its own for the field's response): 80 s on 4 vCPUs (AMD EPYC 9R45).", "pydefect, finite-size charge corrections, 37 runs: 1 to 4 s each on 4 vCPUs, summing to 91 s.", "Its runs, timed or not, include those on the perfect crystal, and the semilocal search for the defect's structures."]}}